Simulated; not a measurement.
{"formula": "Ba3CaSi2", "space_group": "Ibam", "property": "orbital make-up of the electronic states", "method": {"name": "r²SCAN, with Löwdin's projections of the states", "program": "our DFT code", "known_error": "In our tests on 61 crystals, our DFT code and VASP agreed within 0.05 eV on a centre and 1 point on a share nine times in ten, but another choice of orbitals often changes a share by 10 to 60% of itself, and typically moves a centre by 0.1 eV, or by 0.3 for an early metal's d and 0.7 for a metal's p."}, "notes": ["Our DFT code projects the states on free atoms' orbitals, made orthogonal by Löwdin's method, and our own script averages over energy, so counts and shares are approximate.", "A shell's centre is the mean energy of the middle 80% of its filled states, over all its element's atoms, and its marks are the means around their 10% and 90% points. Its count includes its share of the bonds, so a formally empty shell has one too.", "Energies are from the valence-band top, and states are counted down to −17 eV. A shell may have gaps between its marks, so its centre is a mean and needn't be a level. Weight in a distant band can pull a mark far out, and the centre too.", "The shares of the highest filled and the lowest empty state are means over any states that are degenerate with them. Those within 0.3 eV can differ, since a flatter band nearby can outweigh that state.", "The rest of the states lies in shells that aren't named, such as most elements' outer s, or in no orbital, as between the atoms. Most metals' empty p shells aren't projected on, so their neighbours' counts and shares take in part of that weight.", "The empty d shells of Ba and Ca are projected on for the shares, and not for the counts.", "The d shells of Ba and Ca are wide enough to take in part of the neighbours' states, so their weight in the filled states can be too high.", "These states are calculated without spin–orbit coupling, which would split Ba 5p."], "caution": "The crystal's structure or ground state is in some doubt; see the notes after the results.", "values": {"filled_shells": {"Ba 5p": {"electrons_per_atom": 6.0, "centre_eV": -14.14, "lower_mark_eV": -14.4, "upper_mark_eV": -13.7}, "Si 3p": {"electrons_per_atom": 4.4, "centre_eV": -1.02, "lower_mark_eV": -1.9, "upper_mark_eV": -0.5}}, "shares_within_0.3_eV_of_the_valence_band_top_percent": {"Si 3p": 69, "Ba 5d": 23, "Ca 3d": 2, "the rest": 6}, "shares_within_0.3_eV_of_the_conduction_band_bottom_percent": {"Ba 5d": 81, "Si 3p": 12, "Ca 3d": 3, "the rest": 4}, "shares_of_the_highest_filled_state_percent": {"Si 3p": 74, "Ba 5d": 22, "the rest": 4}, "shares_of_the_lowest_empty_state_percent": {"Ba 5d": 91, "Ca 3d": 4, "the rest": 5}}, "structure": {"cell": {"a": 7.693, "b": 16.066, "c": 7.276}, "sites": [["Ba", "4a", 0, 0, 0.25], ["Ba", "8j", 0.204, 0.313, 0], ["Ca", "4b", 0.5, 0, 0.25], ["Si", "8j", 0.2225, 0.6131, 0]], "relaxed_in": "r²SCAN", "starting_structure": "a calculated one from the Alexandria database"}, "ground_state": {"method": "r²SCAN", "program": "our DFT code", "energy_above_hull_meV_per_atom": 44, "magnetic_order": "none"}, "notes_on_the_results": {"notes": ["The highest energy at which Ba 5p holds most of the states is −13.30 eV, and the next band begins 6.30 eV above that.", "The remaining notes are on the crystal's structure and ground state.", "In r²SCAN, a gap as narrow as this crystal's is often half the real one, or less."]}, "run_times": {"this_property": ["Our DFT code, r²SCAN single point with density of states, 2 runs (12 atoms, 5×5×5 k-mesh, 9×9×9 k-mesh for the density of states): 21 to 29 s each on 16 vCPUs (AMD EPYC).", "Of these, the runs added for the analysis of the shells (methods run: r²SCAN) used 7.7 vCPU-minutes.", "Of these, the runs added for the analysis of the band edges (methods run: r²SCAN) used 5.6 vCPU-minutes.", "A calculation may also rest on runs that weren't added for it."]}}